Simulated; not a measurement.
{"formula": "BaTiO3", "space_group": "P4mm", "property": "point defect", "of": {"defect": "Zr on Ba's site"}, "method": {"name": "r²SCAN supercell at one k-point, searched from several starting structures in PBEsol, corrected for its size, and set against HSE06's band edges, with the energies of the states that are stable or nearly so from a larger supercell of 130 atoms", "program": "VASP 6.6.1, with our DFT code for the band edges and the permittivity, and pydefect 0.10.1 for the correction", "known_error": "Twenty-nine levels of Ti to Cu, nearly all in tetrahedral semiconductors, were 0.2 eV from measured ones on average, but both in gaps of over 3.5 eV were 0.8 too high; formation energies were 0.5 eV off for Schottky and Frenkel pairs, nearly all in halides, and a like calculation of neutral oxygen vacancies was 0.8 eV off; those tests had no larger supercell and no 4d or 5d guest."}, "notes": ["Charges from +2 to 0 were calculated, in a supercell of 60 atoms whose images lie 9.8 Å apart. There, at one mean-value k-point, away from Γ, VASP relaxed 14 defect structures with PBEsol, and then, with r²SCAN, the best at each charge that the defect held. A relaxation stops, often at its first step in the second functional, once it is predicted to gain under 4 meV more in the first or 8 meV in the second, and that gain is counted. One that runs out of steps may have up to 50 meV left. The size correction (after Kumagai and Oba) uses a static permittivity taken as 21 to over 200 by axis. In our DFT code's perturbation theory with r²SCAN a polar vibration is imaginary, at 129i cm⁻¹, so the crystal has no static permittivity of its own, and that vibration is taken as real and very soft.", "Each charge's spin was chosen at a k-point that splits degenerate levels, and in PBEsol unless another came close there, so a higher one may be the true one. Only the nearest neighbours are listed, so longer bonds may be left out. In such a compound of Ti, HSE06's gap may be too wide as well as too narrow, and the levels' depths err with it. The edges' error also passes into the formation energies of charged states, and of those with a shallow or localised carrier.", "The remaining notes are on the crystal's structure and ground state.", "The gap in r²SCAN is typically 20 to 30% too narrow, by our tests."], "caution": "Some of these results are doubtful; see the notes after them.", "structure": {"cell": {"a": 3.972, "c": 4.113}, "sites": [["Ba", "1a", 0, 0, 0], ["Ti", "1b", 0.5, 0.5, 0.4819], ["O", "1b", 0.5, 0.5, 0.0391], ["O", "2c", 0.5, 0, 0.5222]], "relaxed_in": "r²SCAN", "starting_structure": "a measured one from the Crystallography Open Database"}, "values": {"host_band_gap_eV": 3.31, "stable_charges": [2, 1, 0], "further_charges_may_be_stable": true, "transition_levels": [{"charges": "+2/+1", "above_valence_band_eV": 3.31, "below_conduction_band_eV": 0.0, "kind": "shallow donor"}, {"charges": "+1/0", "above_valence_band_eV": 3.31, "below_conduction_band_eV": 0.0, "kind": "shallow donor"}], "formation_energy_with_fermi_level_at_valence_band_top_eV": {"+2": -5.04, "+1": -1.74, "0": 1.57}, "formation_energy_with_fermi_level_in_mid_gap_eV": -1.73, "growth_for_these_energies": {"favours_the_defect": "most", "chemical_potentials_from_elements_at_0_K_eV": {"Zr": -2.17, "Ba": -2.23}, "in_equilibrium_with": ["solid Ba₂Ti₁₃O₂₂ from the Materials Project", "solid Ba₂Ti₆O₁₃ from the Materials Project", "solid Ba₂ZrTiO₆ from the Materials Project"]}}, "ground_state": {"method": "r²SCAN", "program": "our DFT code", "energy_above_hull_meV_per_atom": 0, "magnetic_order": "none"}, "notes_on_the_results": {"notes": ["By its imaginary polar vibration the perfect crystal would distort at 0 K, and these numbers are for the undistorted form.", "Aligned by the mean electrostatic potential, HSE06's valence-band top lies 0.71 eV below r²SCAN's, and its conduction-band bottom 0.42 eV above r²SCAN's, whose gap is 2.18 eV with the supercell's settings. Unless it is said below, a deep level stays put while those edges move, so its depth changes by that edge's shift.", "With r²SCAN, VASP also relaxed the states that are stable or nearly so in a larger supercell, of 130 atoms whose images lie 12.6 Å apart, and corrected them likewise. That changed their energies by −0.06 eV at +2. The results include those changes, while the structures and any other state's energy are the first cell's. Counting from the valence-band top, the first cell alone gave (+2/+1) shallow, under 0.01 eV from the conduction-band bottom by a hydrogen-like model; (+1/0) shallow, under 0.01 eV from the conduction-band bottom by a hydrogen-like model.", "The level (+2/+1) is shallow: no deeper state of its electron was found by a search that began in PBEsol, and a hydrogen-like model with a calculated band mass of 0.67 free-electron masses binds it by under 0.01 eV. The level (+1/0) is shallow: no deeper state of its electron was found by a search that began in PBEsol, and a hydrogen-like model with a calculated band mass of 0.67 free-electron masses binds it by under 0.01 eV.", "At a charge of +2, it has 8 O at 2.06 to 2.95 Å, where Ba had 12 O at 2.79 to 2.93 Å (of which 4 O are now 3.59 to 3.64 Å away), and lies 0.8 Å off the site.", "Where Zr has a partly filled d or f shell, its levels are less sure, since r²SCAN misplaces such a shell. No run was made at a negative charge, since the search stops where PBEsol shows no level of the defect's own for more electrons, so such a state isn't ruled out.", "O₂ is taken as no richer than at 1000 K and 1 bar, and all else is at 0 K. With the Fermi level less than 2.52 eV above the valence-band top its energy is below zero, so it would form until it had pushed the Fermi level back.", "Another form of this crystal is 2 meV per atom lower, so this one may be unstable to a distortion that this supercell can't hold.", "The functionals r²SCAN, HSE06 and DD-RSH-CAM agree that this defect can turn positive (a donor level), and that it is stable at a charge of +2, +1 and 0. A level counts here however deep it is, and needn't dope the crystal. Further charges may be stable in each. The one level that can be compared is (+2/+1): r²SCAN, HSE06 and DD-RSH-CAM put it 100%, 97% and 77% of the way up their gaps, and differ by 23% of the gap. In r²SCAN it is taken as shallow, with a hydrogen-like model's depth. Levels that aren't settled in HSE06 or DD-RSH-CAM are left out of this comparison, and the functionals may differ more on those. These results aren't independent: each hybrid starts from r²SCAN's structures and spins and tries no other charge, and r²SCAN takes HSE06's band edges.", "Across a series of dopants on Ba's site in this crystal, r²SCAN, HSE06 and DD-RSH-CAM mostly agree on the trend of the levels that all three give as values. Among 9 dopants, 15 pairs of those levels have the same charges and lie at least 5% of the gap apart in some functional, and all three put 12 of these pairs in the same order. That leaves out any level that one of them doesn't settle, on which they may agree less. On whether a dopant can turn positive, negative, both or neither anywhere in the gap, they agree for 7 of the 7 whose stable charges all three give."]}, "run_times": {"this_property": ["Our DFT code, r²SCAN single point (5 atoms, 128 k-points): 5 s on 4 vCPUs (AMD EPYC).", "Our DFT code, HSE06 single point (5 atoms, 128 k-points): 11 s on 16 vCPUs (AMD EPYC).", "Our DFT code, r²SCAN single point with band energies (5 atoms, 250 k-points, bands at 4 k-points): 5 s on 4 vCPUs (AMD EPYC).", "Our DFT code, r²SCAN DFPT Γ-point phonons, permittivity and Born charges with their ground state (5 atoms, 250 k-points, further k-points of its own for the field's response): 31 s on 4 vCPUs (Intel Xeon).", "pydefect, finite-size charge corrections, 15 runs: 3 to 6 s each on 4 vCPUs, summing to 54 s.", "Its runs, timed or not, include those on the perfect crystal, and any on an element, but not those behind its hull of competing phases."]}}